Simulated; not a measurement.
{"formula": "KPuP2S7", "space_group": "P2_1/c", "property": "band gap", "method": {"name": "HSE06, without phonons or spin–orbit coupling", "program": "dft", "known_error": "We have no test on such magnets, and in our tests on four magnetic dioxides of actinides HSE06 missed the measured gap by 0.3 eV on average."}, "notes": ["The least direct gap is taken within one spin.", "HSE06's band edges were sought on its k-mesh, at points where the ground state's bands lie at or near their edges, and where its own levels pointed to a narrower gap. So a place that symmetry doesn't fix is usually taken from those bands, and is only rough.", "Spin–orbit coupling, which is left out, splits a partly filled f shell, and may change this gap markedly.", "Coordinates of k are in the reciprocal axes of the conventional cell.", "The remaining notes are on the crystal's structure and ground state.", "A partly filled 5f shell has several states in r²SCAN, and a calculation can end in one that is up to 0.1 eV per atom above the lowest, with another gap and another ranking of the magnetic orders.", "r²SCAN puts the filled 5f levels of plutonium too high and the empty ones too low, so the real gap may be much wider than r²SCAN's.", "r²SCAN can choose the wrong magnetic order, or give one to a crystal that really has none."], "caution": "The crystal's structure or ground state is in some doubt; see the notes after the results.", "values": {"band_gap_eV": 3.15, "gap_type": "indirect, but nearly direct", "valence_top_at": "zone-boundary point k = (0.5, 0.5, 0)", "conduction_bottom_at": "near k = (0.44, 0, −0.22)", "least_direct_gap_eV": 3.17, "least_direct_gap_at": "zone-boundary point k = (0.5, 0.5, 0)", "band_gap_with_spin_orbit_eV": null}, "structure": {"cell": {"a": 9.789, "b": 12.351, "c": 9.064, "beta": 90.4}, "sites": [["K", "4e", 0.1003, 0.1938, 0.1317], ["Pu", "4e", 0.3591, 0.6408, 0.6099], ["P", "4e", 0.2269, 0.6014, 0.9784], ["P", "4e", 0.3117, 0.0385, 0.804], ["S", "4e", 0.132, 0.7084, 0.1105], ["S", "4e", 0.1344, 0.5554, 0.7901], ["S", "4e", 0.1642, 0.5222, 0.4337], ["S", "4e", 0.2483, 0.0537, 0.5802], ["S", "4e", 0.3497, 0.1957, 0.8526], ["S", "4e", 0.4114, 0.6664, 0.929], ["S", "4e", 0.4796, 0.5571, 0.3227]], "relaxed_in": "r²SCAN", "starting_structure": "a measured one from the Crystallography Open Database"}, "ground_state": {"method": "r²SCAN", "program": "dft", "energy_above_hull_meV_per_atom": 0, "band_gap_eV": 0.91, "band_gap_with_spin_orbit_eV": 0.81, "magnetic_order": "ferromagnetic", "kind_of_order_is_decided_in_this_method": false}, "notes_on_the_results": {"notes": ["At their nearest, the two edges' k-points lie 0.30 Å⁻¹ apart.", "Both edges belong to the majority spin.", "HSE06 with spin–orbit coupling isn't set up here for magnets. The change that the coupling makes in r²SCAN would leave a gap of 3.05 eV, but what it does to this partly filled shell there needn't hold in HSE06.", "The remaining notes are on the crystal's structure and ground state.", "The ground state's moments on plutonium are the spins alone, without the orbital moments that spin–orbit coupling brings. The real moments on plutonium, and their order, may be quite different, or they may vanish.", "The magnetic order is undecided, since the lowest states are too close to rank with confidence.", "The ground state's band edges weren't searched for again with spin–orbit coupling, so its gap with that may be too wide."]}, "run_times": {"this_property": ["HSE06 single point with band energies, 2 runs (44 atoms, 4 k-points, bands at 6 k-points, spin-polarised): 21 to 32 min each on 32 vCPUs (AMD EPYC).", "PBEsol+U single point, 2 runs (44 atoms, 4 k-points, spin-polarised): 66 s to 2.0 min each on 4 vCPUs (AMD EPYC).", "PBEsol+U search for the lowest filling of the orbitals (44 atoms, 4 k-points, spin-polarised, light settings): 2.6 min on 16 vCPUs (AMD EPYC).", "Together these used 29 vCPU-hours."]}}